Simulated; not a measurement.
{"formula": "Ra(OH)Br", "space_group": "Pnma", "property": "refractive index and optical absorption", "method": {"name": "r²SCAN by independent particles, moved to HSE06's gap, without excitons, local fields, phonons or spin–orbit coupling", "program": "dft", "known_error": "In our tests on 54 crystals with direct gaps over 1.2 eV, it missed the refractive index measured below the gap by 3% on average, while Abbe numbers were about a quarter too high, and absorption near the edge was often only half the measured."}, "notes": ["The remaining notes are on the crystal's structure and ground state.", "Nearly all the compounds of Ra from which the hull is built are copies of like elements' compounds, so a missing competing phase is likelier than usual.", "The gap in r²SCAN is typically 20 to 30% too narrow, by our tests.", "With spin–orbit coupling a gap in r²SCAN is usually too narrow, so it needn't be nearer the real one than the gap without."], "caution": "Some of these results are doubtful; see the notes after them.", "structure": {"cell": {"a": 7.789, "b": 4.531, "c": 10.677}, "sites": [["Ra", "4c", 0.1985, 0.25, 0.0946], ["O", "4c", 0.3616, 0.25, 0.4611], ["H", "4c", 0.2647, 0.25, 0.405], ["Br", "4c", 0.4631, 0.25, 0.8243]], "relaxed_in": "r²SCAN", "starting_structure": "a guess, made by putting other elements into another crystal's structure, with its cell estimated from like compounds, by learned potentials and a fit to DFT's volumes"}, "values": {"refractive_index_at_long_wavelengths": 1.75, "electronic_permittivity": 3.07, "refractive_index_at_589_nm": 1.78, "refractive_index_at_589_nm_by_polarisation": {"along a": 1.77, "along b": 1.8, "along c": 1.77}, "birefringence_at_long_wavelengths": 0.029, "birefringence_at_589_nm": 0.033, "abbe_number": 41, "onset_of_direct_absorption_at_1_per_μm_eV": 5.35, "onset_above_band_gap_eV": 0.07, "onset_of_direct_absorption_at_10_per_μm_eV": 6.4, "direct_absorption_at_589_nm_per_μm": 0, "efficiency_of_an_ideal_solar_cell_0.5_μm_thick_by_direct_absorption_percent": 0.0}, "ground_state": {"method": "r²SCAN", "program": "dft", "energy_above_hull_meV_per_atom": 0, "magnetic_order": "none"}, "notes_on_the_results": {"notes": ["Every transition is moved up by 0.70 eV, which makes the least direct gap 5.27 eV, as in HSE06. That is also its band gap.", "The transition across r²SCAN's least direct gap, at Γ, is allowed: its Kane energy 2|p|²/m is 3.02 eV, as a mean over polarisations (0.00 along a, 9.1 along b and 0.00 along c).", "Some polarisation reaches 1 per μm at 5.29 eV, and at 5.55 eV all of them do, a spread of 0.26 eV. By axis, it is first reached at 5.47 eV along a, 5.29 eV along b and 5.55 eV along c.", "Up to 12 eV, the mean ε₂, smoothed by 0.1 eV, has peaks of 5.1 at 8.4 eV and 4.2 at 9.7 eV.", "Spin–orbit coupling, which is left out, narrows the least direct gap by 0.16 eV, and may move the onsets by as much.", "The onsets share the error of HSE06's gap. In our tests on crystals other than halides to which it gave 4 to 6 eV, HSE06 missed 14 measured band gaps by 0.4 eV on average, nearly always too narrow, and 28 edges of absorption by as much, either way."]}, "run_times": {"this_property": ["HSE06 single point with band energies (16 atoms, 16 k-points, bands at 4 k-points): 22 s on 16 vCPUs (Intel Xeon).", "r²SCAN single point with independent-particle optics, 2 runs (16 atoms, 54 k-points): 41 s (1 k-point for the optics, 60 empty bands) and 11 min (90 empty bands, k·p interpolation between the k-points) on 4 vCPUs (Intel Xeon).", "Together these used 54 vCPU-minutes."]}}